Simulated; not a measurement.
{"formula": "VCu2", "space_group": "I4/mmm", "property": "optical response and colour of a metal", "method": {"name": "r²SCAN", "program": "dft", "known_error": "In our tests on 21 metals, its reflectance near 633 nm missed the measured one by 4 percentage points in the median, but by 19 to 28 in copper, TiN and AuAl₂, and in an earlier test by 38 in VN."}, "notes": ["The spectrum is that of independent particles, without local fields or spin–orbit coupling. The free electrons' damping isn't calculated, but taken as 0.1 eV. The transitions between bands are smeared by 0.1 eV, and their lifetimes, which would smooth peaks and dips, are left out.", "A reflectance is a flat surface's at normal incidence, and the colour is that of its mirror reflection in daylight. They and ε are means over polarisations. The film is free-standing and has that mean ε, and the sunlight is AM1.5G. The sphere is far smaller than the wavelength, and a value for a range is a mean over photon energy. The dip is the lowest clear local minimum from 390 to 750 nm, and its place is only rough.", "The lowest plasmon is taken as the first energy at which ε₁ rises through zero with an ε₂ under 2, or under 5 if that zero is sharp. The strongest peak of energy loss can lie far higher. Over 8 eV ε₁ often grazes zero, so the plasmon can be many eV wide, and another zero could have counted. Its energy hasn't been tested against measurement.", "The remaining notes are on the crystal's structure and ground state.", "r²SCAN can give a metal moments that are too large, or that the real one lacks, and can choose the wrong order."], "caution": "Some of these results are doubtful; see the notes after them.", "structure": {"cell": {"a": 2.568, "c": 11.167}, "sites": [["V", "2a", 0, 0, 0], ["Cu", "4e", 0, 0, 0.3282]], "relaxed_in": "r²SCAN", "starting_structure": "a calculated one from the Alexandria database"}, "values": {"unscreened_plasma_energy_of_free_electrons_eV": 5.12, "polarisation_of_plasmon_and_onset": "across c", "lowest_plasmon_eV": 13.01, "interband_onset_eV": null, "reflectance_percent": {"450 nm": 54, "550 nm": 52, "633 nm": 55, "650 nm": 56}, "permittivity_at_633_nm": {"ε1": -1.0, "ε2": 19}, "dip_in_reflectance": {"wavelength_nm": 510, "reflectance_percent": 51}, "interband_ε2": {"0.5 eV": 62, "0.75 eV": 37, "1 eV": 28, "1.25 eV": 25, "1.5 eV": 21, "2 eV": 18, "3 eV": 18, "5 eV": 7.7}, "plasmonic_quality_−ε1/ε2_at_633_nm": 0.06, "colour_CIELAB": {"L*": 77, "a*": 2, "b*": -1, "C*": 3}, "sunlight_absorbed_by_an_opaque_piece_percent": 39, "daylight_through_a_10_nm_film_percent": 23, "width_of_hyperbolic_range_eV": null, "absorption_of_a_small_sphere_in_water_um2_per_um3": {"400 to 700 nm": 14, "700 to 1350 nm": 5.7}, "mean_interband_ε2_from_800_to_2500_nm": 32}, "ground_state": {"method": "r²SCAN", "program": "dft", "energy_above_hull_meV_per_atom": 58, "magnetic_order": "antiferromagnetic"}, "notes_on_the_results": {"notes": ["The free electrons' plasma energy is 5.12 eV (5.3 across c and 4.7 along c). The plasmon is given for light polarised across c, where the crystal conducts best. That polarisation's ε₁ first rises through zero at 1.77 eV, but with an ε₂ of 21 that is too damped to count as a plasmon. The lowest zero that is sharp, or has little loss, is the plasmon at 13.01 eV.", "For light polarised across c, the ε₂ of the transitions between bands is already over 1 at 0.3 eV, the lowest energy that is looked at, so no onset is given. A clear window, in which it stays under 1 just above the plasmon, is looked for only where the plasmon lies under 5 eV.", "At 633 nm, by axis, ε is 1.2 + 21i across c and −5.4 + 15i along c. Depending on the polarisation, the reflectance runs from 52 to 57%, a contrast of 5 points.", "The absorption of a small sphere of it in water has no strong, clear peak between 0.5 and 5 eV, but rises to 69 μm² per μm³ by 5 eV. The sphere's plasmon needs ε₁ near −3.5 and a small ε₂.", "From 2.34 eV to 2.99 eV, ε₁ is negative for one polarisation and positive for another, and that is the widest of several such stretches. But to count as hyperbolic it has to be larger in size than ε₂ in both, and no such range is 0.05 eV wide. Within that stretch it comes nearest at 2.82 eV, where ε is −3.5 + 20i across c and 3.1 + 17i along c.", "r²SCAN puts the filled d bands of Cu too high, so any transitions from them begin too low, in a true metal by some tenths of an eV. These are the figures of the magnetic order that is given, and can change much with that order. The plasma energy and colour can be far off if the moments are false. Its magnetic order, with its orbitals, has less symmetry than the structure, and so adds to any difference between polarisations. Domains, or warmth, would average that part out.", "The order of its spins splits polarisations that the structure makes alike, so its contrast between polarisations and any hyperbolic range may owe something to that order, and aren't given as values.", "The remaining notes are on the crystal's structure and ground state.", "In its magnetic order, a distortion strains the crystal by up to 0.4%, which is averaged out in the structure that is given."]}, "run_times": {"this_property": ["r²SCAN single point with independent-particle optics (6 atoms, 1,200 k-points, 600-point k-mesh for the optics, 89 bands, k·p interpolation between the k-points, spin-polarised): 2.8 min on 4 vCPUs (Intel Xeon)."]}}